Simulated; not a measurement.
{"formula": "IrSi", "space_group": "Pnma", "property": "surface energy and work function", "of": {"face": "(1 0 0)", "termination": "half a plane of Ir, with Si at 1.01 Å beneath it as cut"}, "method": {"name": "r²SCAN on a slab", "program": "dft", "known_error": "In our r²SCAN tests, work functions were 0.2 eV too low on average and up to 0.7 (37 faces of 16 crystals), and five elements' mean surface energies within 21% of measurement; compounds' are untested."}, "notes": ["The surface stress is rough: in our test on one face of a metal, it went from 0.8 to 1.9 N/m with the mesh and the thickness.", "The cut leaves half of one plane on each side, and a face that ends in a whole plane can have very different values. The measurements needn't be of this ending.", "The cut breaks 29.4 Ir–Si (2.46 to 2.56 Å) and 19.6 Ir–Ir (2.83 to 3.05 Å) bonds per nm², for the two new faces together.", "The slab is bare and stoichiometric. A learned potential (PET-OMat) chose its cut and starting positions, from which r²SCAN relaxed it. A reconstruction may have been missed, and no other thickness was tried.", "The values leave out spin–orbit coupling."], "caution": "The crystal's structure or ground state is in some doubt; see the notes after the results.", "structure": {"cell": {"a": 5.542, "b": 3.251, "c": 6.272}, "sites": [["Ir", "4c", 0.0013, 0.25, 0.2053], ["Si", "4c", 0.1813, 0.25, 0.5631]], "relaxed_in": "r²SCAN", "starting_structure": "a measured one from the Crystallography Open Database", "slab": {"atoms": 24, "thickness_A": 16.6, "surface_cell": {"a": 3.25, "b": 6.27, "gamma": 90.0}}}, "values": {"surface_energy_J_per_m2": 2.75, "work_function_eV": 4.12, "tensile_surface_stress_averaged_over_directions_N_per_m": 0.3, "outer_atoms_move_out_from_slab_middle_A": {"Ir": -0.15}}, "measured": ["The measured work function is 5.08 eV, on a bulk sample (quoted by Drummond, 1999).", "A measured value depends on the face, and on how clean and flat the surface was."], "ground_state": {"method": "r²SCAN", "program": "dft", "energy_above_hull_meV_per_atom": 0, "magnetic_order": "none"}, "notes_on_the_results": {"notes": ["Another cut of this face gives 2.75 J/m².", "The remaining notes are on the crystal's structure and ground state.", "Learned potentials relaxed some other structures of this formula and put them higher, and DFT didn't calculate them, so one may still be lower."]}, "run_times": {"this_property": ["The learned potential PET-OMat, screening and relaxations of candidate slabs, 3 runs (at most 112 atoms): from 44 s (1 face) to 4.5 min (14 faces) on 16 vCPUs (AMD EPYC), summing to 6.0 min.", "r²SCAN relaxation in a fixed cell, 4 runs (cell with vacuum): from 76 s (24 atoms, 72 k-points, 5 steps) to 4.5 min (48 atoms, 36 k-points, 6 steps) on 16 vCPUs, summing to 12 min.", "r²SCAN single point, 7 runs: from 8 s (8 atoms, 1,836 k-points) to 1.9 min (48 atoms, 81 k-points, cell with vacuum) on 16 vCPUs, summing to 4.6 min.", "Together these used 6.0 vCPU-hours.", "These runs were for 4 cuts of its faces together."]}}